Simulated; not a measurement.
{"formula": "MnPt2Cu", "space_group": "P4/mmm", "property": "surface energy and work function", "of": {"face": "(1 1 1)", "termination": "MnPt2Cu, with MnPt2Cu at 2.21 Å beneath it as cut"}, "method": {"name": "r²SCAN on a slab", "program": "dft", "known_error": "In our r²SCAN tests on four faces of Fe and Ni, work functions were 0.25 to 1.0 eV too low, and Fe's mean surface energy matched measurement; other magnets' are untested."}, "notes": ["The slab was started in the crystal's magnetic order, and no other was tried at the face.", "The surface stress is rough: in our test on one face of a metal, it went from 0.8 to 1.9 N/m with the mesh and the thickness.", "The moments are sizes, for each element's outermost atoms, however deep those lie. Each is within a sphere whose radius is about 0.4 of its atom's shortest bond, so a change in that bond at the face changes the value by that alone.", "The cut breaks 15.7 Mn–Pt (2.68 Å), 15.7 Pt–Cu (2.68 Å), 7.8 Mn–Cu (2.78 Å) and 7.8 Pt–Pt (2.78 Å) bonds per nm², for the two new faces together.", "The slab is bare and stoichiometric. A learned potential (PET-OMat) chose its cut and starting positions, from which r²SCAN relaxed it. A reconstruction may have been missed, and no other thickness was tried.", "The values leave out spin–orbit coupling.", "The remaining notes are on the crystal's structure and ground state.", "r²SCAN can give a metal moments that are too large, or that the real one lacks, and can choose the wrong order."], "caution": "The crystal's structure or ground state is in some doubt; see the notes after the results.", "structure": {"cell": {"a": 3.932, "c": 3.646}, "sites": [["Mn", "1a", 0, 0, 0], ["Pt", "2e", 0, 0.5, 0.5], ["Cu", "1c", 0.5, 0.5, 0]], "relaxed_in": "r²SCAN", "starting_structure": "a calculated one from the Open Quantum Materials Database", "slab": {"atoms": 40, "thickness_A": 11.1, "surface_cell": {"a": 5.36, "b": 9.53, "gamma": 92.4}}}, "values": {"surface_energy_J_per_m2": 1.7, "work_function_eV": 4.97, "tensile_surface_stress_averaged_over_directions_N_per_m": 2.4, "outer_atoms_move_out_from_slab_middle_A": {"Mn": 0.05, "Pt": -0.05, "Cu": -0.03}, "moment_within_spheres_of_topmost_atoms_μB": {"Mn": 4.19}, "their_moment_within_spheres_in_the_crystal_μB": {"Mn": 4.03}}, "ground_state": {"method": "r²SCAN", "program": "dft", "energy_above_hull_meV_per_atom": 0, "magnetic_order": "antiferromagnetic"}, "notes_on_the_results": {"notes": ["The remaining notes are on the crystal's structure and ground state.", "Learned potentials relaxed some other structures of this formula and put them higher, and DFT didn't calculate them, so one may still be lower."]}, "run_times": {"this_property": ["The learned potential PET-OMat, first guess at the structure, which DFT may not use (8 atoms): 8 s on 4 vCPUs (AMD EPYC).", "The learned potential PET-OMat, screening and relaxations of candidate slabs, 3 runs (at most 96 atoms): from 26 s (1 face) to 2.0 min (13 faces) on 16 vCPUs (AMD EPYC), summing to 3.0 min.", "r²SCAN relaxation in a fixed cell, 3 runs (spin-polarised, cell with vacuum, 4 steps): from 43 s (16 atoms, 100 k-points) to 1.7 min (40 atoms, 28 k-points) on 16 vCPUs (AMD EPYC), summing to 3.4 min.", "r²SCAN single point, 6 runs (spin-polarised): from 21 s (8 atoms, 1,764 k-points) to 2.5 min (40 atoms, 66 k-points, cell with vacuum) on 16 vCPUs (AMD EPYC), summing to 6.0 min.", "Together these used 3.3 vCPU-hours.", "These runs were for 3 cuts of its faces together."]}}